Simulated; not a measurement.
{"formula": "Ag3SnI2F6", "space_group": "C2/m", "property": "band gap", "method": {"name": "HSE06, without phonons or spin–orbit coupling", "program": "dft", "known_error": "In our tests HSE06 left no gap in two magnets that are measured to have one of about 1 eV or more."}, "notes": ["The calculation keeps the crystal's symmetry, so it could miss a gap that needs orbitals or charges to order, or atoms to pair.", "The remaining notes are on the crystal's structure and ground state.", "Without a U, r²SCAN can turn an insulating oxide or halide with moments into a metal.", "r²SCAN can give a metal moments that are too large, or that the real one lacks, and can choose the wrong order."], "caution": "Some of these results are doubtful; see the notes after them.", "values": {"band_gap_eV": 0.0, "sizes_of_the_largest_moments_within_atomic_spheres_μB": {"Ag": 0.21, "I": 0.17}}, "structure": {"cell": {"a": 13.69, "b": 6.613, "c": 5.216, "beta": 89.09}, "sites": [["Ag", "2a", 0, 0, 0], ["Ag", "4f", 0.25, 0.25, 0.5], ["Sn", "2d", 0, 0.5, 0.5], ["I", "4i", 0.1948, 0, 0.1152], ["F", "4i", 0.3731, 0, 0.6873], ["F", "8j", 0.0549, 0.2844, 0.7197]], "relaxed_in": "r²SCAN", "starting_structure": "a calculated one from the Alexandria database"}, "ground_state": {"method": "r²SCAN", "program": "dft", "energy_above_hull_meV_per_atom": 22, "band_gap_eV": 0.0, "band_gap_with_spin_orbit_eV": 0.0, "magnetic_order": "ferromagnetic", "kind_of_order_is_decided_in_this_method": false}, "notes_on_the_results": {"notes": ["It isn't counted as a half-metal in HSE06: the majority spin has a gap of 3.07 eV, but the Fermi level lies at or beyond its lower edge.", "HSE06's run for the gap ends with other moments than the ground state's: the net moment per formula unit goes from 0.58 to 0.97 μB.", "The remaining notes are on the crystal's structure and ground state.", "The magnetic order is undecided, since a rougher run with opposed spins, which are slight within the atomic spheres, ended near or below parallel spins and wasn't followed up.", "The ground state's Fermi level lies about 0.4 eV below a gap of about 2.2 eV, with 1 hole between them for every 12 atoms."]}, "run_times": {"this_property": ["HSE06 single point with band energies (12 atoms, 64 k-points, bands at 7 k-points, spin-polarised): 3.7 min on 16 vCPUs (AMD EPYC).", "PBEsol+U single point (12 atoms, 15 k-points, spin-polarised): 11 s on 4 vCPUs (Intel Xeon).", "HSE06 single point (12 atoms, 64 k-points, spin-polarised): 68 s on 16 vCPUs (Intel Xeon).", "Together these used 78 vCPU-minutes."]}}